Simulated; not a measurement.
{"formula": "AlOF", "space_group": "Pnma", "property": "dielectric response", "method": {"name": "r²SCAN perturbation theory, at 0 K", "program": "dft", "known_error": "In our tests against measurements, in r²SCAN, electronic permittivities of main-group and closed-shell compounds were typically 4% too high (65 crystals), and static ones under 20 were 4% off (85, mostly measured at room temperature)."}, "notes": ["The indices and the reflectance, at normal incidence, hold well below the gap and above the vibrations, and the polarisability is by Clausius and Mossotti's relation. A single permittivity is a mean over directions, and the single index and the reflectance follow from the mean electronic permittivity. The principal indices are listed lowest first, and the birefringence is their spread.", "Tensors have x along a and y in the plane of a and b, and a Born tensor is that of the atom at its site's listed position, with a row for each direction of the field. An element's sites are numbered in the structure's order.", "The listed frequencies are harmonic, at Γ and transverse, with each degenerate set given once. Stability away from Γ wasn't calculated.", "The remaining notes are on the crystal's structure and ground state.", "The gap in r²SCAN is typically 20 to 30% too narrow, by our tests."], "structure": {"cell": {"a": 8.994, "b": 8.518, "c": 4.834}, "sites": [["Al", "4c", 0.0735, 0.25, 0.1205], ["Al", "8d", 0.1329, 0.573, 0.4397], ["O", "4c", 0.2644, 0.25, 0.0423], ["O", "8d", 0.0155, 0.0849, 0.3013], ["F", "4c", 0.4781, 0.25, 0.7034], ["F", "8d", 0.2472, 0.5588, 0.1272]], "relaxed_in": "r²SCAN", "starting_structure": "a calculated one from the Materials Project"}, "values": {"static_permittivity": 6.39, "electronic_permittivity": 2.4, "ionic_permittivity": 4.0, "refractive_index": 1.55, "principal_refractive_indices": [1.539, 1.551, 1.554], "birefringence": 0.014, "reflectance_below_the_gap": 0.046, "electronic_polarisability_Å3_per_formula_unit": 2.34, "static_permittivity_tensor": [[5.87, 0, 0], [0, 7.14, 0], [0, 0, 6.17]], "electronic_permittivity_tensor": [[2.41, 0, 0], [0, 2.41, 0], [0, 0, 2.37]], "born_charges_e": [{"site": "Al1", "mean": 2.7, "tensor": [[2.73, 0, -0.09], [0, 2.67, 0], [-0.13, 0, 2.69]]}, {"site": "Al2", "mean": 2.91, "tensor": [[2.95, 0.11, -0.08], [0.09, 2.97, 0.18], [0, -0.02, 2.81]]}, {"site": "O1", "mean": -1.7, "tensor": [[-2.02, 0, 0.22], [0, -1.81, 0], [0.25, 0, -1.26]]}, {"site": "O2", "mean": -1.7, "tensor": [[-1.65, 0.09, 0.26], [0.07, -1.84, 0.38], [0.25, 0.32, -1.6]]}, {"site": "F1", "mean": -1.21, "tensor": [[-1.02, 0, 0.45], [0, -1.15, 0], [0.48, 0, -1.47]]}, {"site": "F2", "mean": -1.11, "tensor": [[-1.15, 0.14, 0.39], [0.13, -0.98, -0.2], [0.38, -0.19, -1.2]]}], "infrared_active_frequencies_cm-1": [155, 160, 176, 178, 249, 251, 256, 260, 274, 282, 287, 319, 323, 336, 360, 364, 378, 416, 445, 448, 461, 503, 510, 529, 541, 567, 571, 585, 590, 604, 645, 674, 690, 754, 791, 796, 825, 846, 873], "permittivity_that_each_adds": [0.24, 0.07, 0.23, 0.0, 0.0, 0.04, 0.05, 0.04, 0.42, 0.21, 0.02, 0.06, 0.07, 0.02, 0.13, 0.1, 0.1, 0.47, 0.1, 0.14, 0.12, 0.0, 0.03, 0.02, 0.12, 0.12, 0.03, 0.25, 0.0, 0.06, 0.13, 0.06, 0.13, 0.03, 0.09, 0.2, 0.02, 0.06, 0.01], "other_optical_frequencies_cm-1": [112, 120, 136, 151, 152, 176, 176, 211, 218, 218, 223, 227, 229, 231, 243, 244, 272, 274, 281, 282, 283, 287, 297, 305, 334, 346, 347, 356, 367, 374, 385, 390, 407, 421, 434, 452, 459, 469, 486, 492, 507, 521, 533, 539, 542, 553, 564, 567, 570, 602, 605, 635, 644, 650, 657, 669, 707, 722, 734, 784, 799, 880, 900, 912, 925, 943], "highest_polar_longitudinal_frequency_cm-1": 944}, "ground_state": {"method": "r²SCAN", "program": "dft", "energy_above_hull_meV_per_atom": 35, "magnetic_order": "none"}, "notes_on_the_results": {"notes": ["Of the 4.00 that the ions add to the mean permittivity, 0.47 comes from the vibration at 416 cm⁻¹ (kinetic energy 54% O and 36% Al) and 0.42 from that at 274 cm⁻¹ (39% O, 37% Al and 24% F). The lowest vibration that adds 0.1 or more is at 155 cm⁻¹ (45% F, 35% Al and 20% O), and adds 0.24. The polar vibrations' mean frequency, weighted by what each adds and taken over inverse squares, is 308 cm⁻¹.", "The lowest optical vibration's kinetic energy is 47% Al, 40% F and 13% O, and the highest one's 74% O and 26% Al.", "The structure's symmetry forbids piezoelectricity."]}, "run_times": {"this_property": ["r²SCAN DFPT Γ-point phonons, permittivity and Born charges with their ground state (36 atoms, 24 k-points, further k-points of its own for the field's response): 50 s on 16 vCPUs (Intel Xeon)."]}}